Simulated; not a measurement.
{"formula": "AgZnGa6", "space_group": "C2/m", "property": "plasma frequency and Fermi velocity", "method": {"name": "r²SCAN", "program": "The DFT code and BoltzTraP2 26.3.1", "known_error": "In our tests on 28 metals, its plasma frequencies missed the measured ones by 13% in the median and were mostly too high, most of all in the magnets Fe and FeSn, at 1.7 and 2.6 times the measured."}, "notes": ["BoltzTraP2 interpolated the bands from 8672 irreducible k-points. The sums over the Fermi surface are at 300 K, without spin–orbit coupling. The plasma frequency is Drude's, unscreened. All electrons are taken to have one mean free path λ, which isn't calculated. Correlations that make electrons heavier are left out."], "values": {"plasma_frequency_eV": 6.56, "rms_fermi_velocity_1e5_m_per_s": 9.88, "resistivity_times_mean_free_path_1e-16_ohm_m2": 11.9, "lowest_plasma_frequency_eV": 5.63, "highest_plasma_frequency_eV": 7.13, "resistivity_times_mean_free_path_along_best_axis_1e-16_ohm_m2": 10.3, "resistivity_times_mean_free_path_along_worst_axis_1e-16_ohm_m2": 15.2}, "structure": {"cell": {"a": 11.098, "b": 4.42, "c": 6.886, "beta": 120.32}, "sites": [["Ag", "2a", 0, 0, 0], ["Zn", "2d", 0, 0.5, 0.5], ["Ga", "4i", 0.1158, 0, 0.4737], ["Ga", "4i", 0.28, 0, 0.1197], ["Ga", "4i", 0.377, 0, 0.7697]], "relaxed_in": "r²SCAN", "starting_structure": "a calculated one from the Alexandria database"}, "ground_state": {"method": "r²SCAN", "program": "dft", "energy_above_hull_meV_per_atom": 103, "magnetic_order": "none"}, "notes_on_the_results": {"notes": ["The plasma frequency is 7.13 eV along b, 6.83 at 9° from [10−1] and 5.63 at 21° from [101], with a root mean square of 6.56. On their own k-mesh, these sums have 0.31 states per eV and atom at the Fermi level.", "The resistivity times λ is 10.3 × 10⁻¹⁶ Ω m² along b, 11.1 at 5° from [10−1] and 15.2 at 25° from [101], with a harmonic mean of 11.9."]}, "run_times": {"this_property": ["r²SCAN single point with band energies, 13 runs (8 atoms, 320 k-points): from 8 s (bands at 144 k-points) to 37 s (bands at 2,168 k-points) on 16 vCPUs (AMD EPYC), summing to 5.0 min.", "BoltzTraP2, band interpolation and Boltzmann transport, 4 runs (8 atoms, 6 bands): from 12 s (400 irreducible k-points) to 49 s (2,806 irreducible k-points) on 4 vCPUs (AMD EPYC), summing to 89 s.", "BoltzTraP2, band interpolation and Boltzmann transport (8 atoms, 6 bands, 8,672 irreducible k-points): 3.8 min on 32 vCPUs (AMD EPYC).", "Together these used 3.4 vCPU-hours."]}}